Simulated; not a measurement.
{"formula": "V4SbSe8", "space_group": "I-4m2", "property": "plasma frequency and Fermi velocity", "method": {"name": "r²SCAN", "program": "The DFT code and BoltzTraP2 26.3.1", "known_error": "In our tests on 28 metals, its plasma frequencies missed the measured ones by 13% in the median and were mostly too high, most of all in the magnets Fe and FeSn, at 1.7 and 2.6 times the measured."}, "notes": ["BoltzTraP2 interpolated the bands from 75 irreducible k-points. The sums over the Fermi surface are at 300 K, without spin–orbit coupling. The plasma frequency is Drude's, unscreened. All electrons are taken to have one mean free path λ, which isn't calculated. Correlations that make electrons heavier are left out.", "These are the figures of the magnetic order that is given, and can change much with that order.", "The remaining notes are on the crystal's structure and ground state.", "Without a U, r²SCAN can turn an insulating sulfide or selenide with moments into a metal, as r²SCAN did GaV₄S₈ in our tests, though most such metals had no gap in HSE06 either.", "r²SCAN can give a metal moments that are too large, or that the real one lacks, and can choose the wrong order."], "values": {"plasma_frequency_eV": 1.86, "rms_fermi_velocity_1e5_m_per_s": 3.59, "resistivity_times_mean_free_path_1e-16_ohm_m2": 61.4, "lowest_plasma_frequency_eV": 1.85, "highest_plasma_frequency_eV": 1.87, "resistivity_times_mean_free_path_along_best_axis_1e-16_ohm_m2": 56.9, "resistivity_times_mean_free_path_along_worst_axis_1e-16_ohm_m2": 63.9, "spin_polarisation_of_current_percent": -40}, "structure": {"cell": {"a": 7.605, "c": 10.323}, "sites": [["V", "8i", 0.2257, 0, 0.3983], ["Sb", "2a", 0, 0, 0], ["Se", "8i", 0.2376, 0, 0.633], ["Se", "8i", 0.2897, 0, 0.1408]], "relaxed_in": "r²SCAN", "starting_structure": "a calculated one from the Alexandria database"}, "ground_state": {"method": "r²SCAN", "program": "dft", "energy_above_hull_meV_per_atom": 39, "magnetic_order": "ferromagnetic"}, "notes_on_the_results": {"notes": ["The plasma frequency is 1.85 eV in the ab plane and 1.87 along c, with a root mean square of 1.86.", "The resistivity times λ is 63.9 × 10⁻¹⁶ Ω m² in the ab plane and 56.9 along c, with a harmonic mean of 61.4.", "The mean plasma frequency is 1.02 eV for the majority spin and 1.55 eV for the minority spin, which add in squares. In these sums the two spins have 0.18 and 0.06 states per eV and atom, with root-mean-square velocities of 2.26 and 6.15 × 10⁵ m/s. With one relaxation time, the current's spin polarisation is 40%, in favour of the minority spin.", "The remaining notes are on the crystal's structure and ground state.", "The crystal's relaxation began in space group F-43m with 13 atoms in the primitive cell, and didn't keep that symmetry."]}, "run_times": {"this_property": ["r²SCAN single point with band energies, 3 runs (13 atoms, 7×7×7 k-mesh, spin-polarised): from 27 s (bands at 40 k-points) to 2.1 min (bands at 320 k-points) on 16 vCPUs (AMD EPYC), summing to 3.1 min.", "BoltzTraP2, band interpolation and Boltzmann transport, 2 runs (13 atoms, 7 bands): 4 s (40 irreducible k-points) and 4 s (75 irreducible k-points) on 4 vCPUs (AMD EPYC).", "Together these used 50 vCPU-minutes."]}}